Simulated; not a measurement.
{"formula": "C20H26N4O6S2", "space_group": "P-1", "property": "Bader charges", "method": {"name": "r²SCAN+rVV10, with Bader's analysis of the density", "program": "our DFT code", "known_error": "In our tests on over 100 crystals, our DFT code's and VASP's mean charges of an element differed by 0.01 e in the median, and by about 0.3 e at most, in perchlorates, where our DFT code's match a calculation with all the electrons."}, "notes": ["Sites are numbered by element in the order of the structure's list, and are given only where an element's atoms differ by 0.05 e or more.", "A Bader charge is not an oxidation state: in a salt it's usually smaller, and in an alloy it also counts how the atoms share the space.", "Our own script averages the atoms' charges, and gives any maximum of the density on a bond between two like atoms of a non-metal or metalloid to those atoms.", "The remaining notes are on the crystal's structure and ground state.", "In a crystal of molecules, the gap in r²SCAN+rVV10 was typically 35 to 45% narrower than by G₀W₀ in our tests."], "values": {"mean_charges_e": {"C": 0.21, "H": 0.16, "O": -1.27, "N": -0.82, "S": 1.28}, "charges_of_unlike_sites_e": {"C1": -0.22, "C2": 0.65, "C3": 1.43, "C4": -0.03, "C5": -0.01, "C6": -0.21, "C7": -0.01, "C8": 0.59, "C9": -0.04, "C10": -0.02, "H1": 0.13, "H2": 0.11, "H3": 0.07, "H4": 0.06, "H5": 0.51, "H6": 0.07, "H7": 0.08, "H8": 0.1, "H9": 0.64, "H10": 0.05, "H11": 0.08, "H12": 0.05, "H13": 0.07, "O1": -1.35, "O2": -1.23, "O3": -1.22, "N1": -0.76, "N2": -0.88}, "mean_basin_volumes_Å3": {"C": 9.9, "H": 5.6, "O": 17.6, "N": 12.6, "S": 17.0}}, "structure": {"cell": {"a": 7.679, "b": 8.343, "c": 8.891, "alpha": 77.29, "beta": 85.46, "gamma": 84.13}, "sites": [["C", "2i", 0.0373, 0.2569, 0.434], ["C", "2i", 0.0289, 0.5656, 0.0293], ["C", "2i", 0.2015, 0.9436, 0.8856], ["C", "2i", 0.2753, 0.0683, 0.1044], ["C", "2i", 0.2786, 0.0682, 0.9467], ["C", "2i", 0.3028, 0.6292, 0.5764], ["C", "2i", 0.3609, 0.181, 0.1574], ["C", "2i", 0.369, 0.1891, 0.8408], ["C", "2i", 0.4514, 0.2975, 0.0518], ["C", "2i", 0.4548, 0.3029, 0.8951], ["H", "2i", 0.0179, 0.2297, 0.3224], ["H", "2i", 0.0249, 0.556, 0.154], ["H", "2i", 0.0678, 0.3846, 0.421], ["H", "2i", 0.1382, 0.1709, 0.4938], ["H", "2i", 0.1485, 0.7946, 0.1058], ["H", "2i", 0.205, 0.9787, 0.1872], ["H", "2i", 0.2595, 0.5058, 0.5907], ["H", "2i", 0.2927, 0.6681, 0.6864], ["H", "2i", 0.3112, 0.1022, 0.6774], ["H", "2i", 0.3599, 0.1769, 0.28], ["H", "2i", 0.4352, 0.6357, 0.5231], ["H", "2i", 0.5235, 0.3828, 0.0928], ["H", "2i", 0.5299, 0.3886, 0.8119], ["O", "2i", 0.1467, 0.6996, 0.311], ["O", "2i", 0.1966, 0.954, 0.7436], ["O", "2i", 0.3796, 0.1949, 0.6885], ["N", "2i", 0.0838, 0.6908, 0.9304], ["N", "2i", 0.1392, 0.8122, 0.988], ["S", "2i", 0.1623, 0.7738, 0.4502]], "relaxed_in": "r²SCAN+rVV10", "starting_structure": "a measured one from the Crystallography Open Database"}, "ground_state": {"method": "r²SCAN+rVV10", "program": "our DFT code", "energy_above_hull_meV_per_atom": 238, "magnetic_order": "none"}, "notes_on_the_results": {"notes": ["The basins leave out 3% of the cell, where the density is under 0.001 electrons per bohr³.", "The remaining notes are on the crystal's structure and ground state.", "Its volume ends 7% smaller than in the measured structure from which it began. The calculation leaves out thermal and zero-point expansion."]}, "run_times": {"this_property": ["Our DFT code, r²SCAN+rVV10 single point with Bader charges (58 atoms, 80 k-points): 26 s on 16 vCPUs (AMD EPYC)."]}}